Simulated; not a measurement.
{"formula": "CeRuPO", "space_group": "P4/nmm", "property": "phonon-limited electrical resistivity", "method": {"name": "An attempt at harmonic phonons and their coupling to each spin's electrons by linear response in PBEsol, without spin–orbit coupling, and then at the Boltzmann equation with the spins held as they came out, whose result our own script scales to the converged plasma energies", "program": "dft"}, "notes": ["Magnons and disorder of the spins are left out. They add to the resistivity and mix the two spins' currents, the more so the nearer the ordering temperature is, which isn't calculated here. PBEsol treats the f electrons of Ce as ordinary band electrons, which is wrong where they are nearly localised. Spin–orbit coupling, which mixes the spins, is left out too, and may matter with Ce.", "These numbers are for spins that are held in order, which can itself make directions differ. If the real crystal orders only below 300 K, or not at all, then at 300 K its current isn't polarised, and any disordered moments may scatter more than the phonons do.", "It's in PBEsol since we don't run r²SCAN's linear response on magnets.", "The remaining notes are on the crystal's structure and ground state.", "r²SCAN leaves the 4f electron of trivalent Ce at the Fermi level, which can make an insulator a metal. A partly filled 4f shell has several states in r²SCAN, and a calculation can end in one that is up to 0.1 eV per atom above the lowest.", "r²SCAN can give a metal moments that are too large, or that the real one lacks, and can choose the wrong order."], "caution": "Some of these results are doubtful; see the notes after them.", "structure": {"origin_choice": 2, "cell": {"a": 4.004, "c": 8.097}, "sites": [["Ce", "2c", 0.25, 0.25, 0.3502], ["Ru", "2a", 0.75, 0.25, 0], ["P", "2c", 0.25, 0.25, 0.8565], ["O", "2b", 0.75, 0.25, 0.5]], "relaxed_in": "r²SCAN", "starting_structure": "a calculated one from the Materials Project"}, "values": {"resistivity_300K_microohm_cm": null}, "measured": ["The measured Curie temperature of its Ce atoms is 15 K, by magnetic susceptibility, on a powder (Krellner et al., arXiv:0704.2170, 2007)."], "ground_state": {"method": "r²SCAN", "program": "dft", "energy_above_hull_meV_per_atom": 0, "magnetic_order": "ferromagnetic"}, "notes_on_the_results": {"notes": ["No value is given. Its Fermi surface has features that are too fine for the mesh. There were 3 runs, in which the phonons' mesh, the k-points and the Fermi surface's mesh stood for supercells of the following widths. At 11, 34 and 89 Å, the Fermi surface wasn't well resolved. At 11, 34 and 134 Å, the same happened. At 11, 34 and 179 Å, the same happened. No larger mesh was tried, by our limits on a calculation's memory and time.", "The run's numbers follow all the same. They may be far off.", "The DFT code relaxed the crystal again in PBEsol, starting from the ground state's magnetic order, where its volume is 4.4% smaller. The moments within its atoms' spheres are 31% below the ground state's, and its net moment is 0.59 μB per formula unit, against the ground state's 0.72. Linear response gave its harmonic phonons and their coupling to each spin's electrons, on a mesh that stands for a supercell 11 Å wide.", "With the spins held as they came out, the Boltzmann equation gives a perfect crystal 62.7 μΩ cm from phonons at 300 K, as the inverse of its mean conductivity. It is 42.7 in the plane of a and b, and 944 along c. The mean free path, weighted by the current, is 8.16 nm.", "Carriers, in PBEsol: those of the majority spin have a plasma energy of 0.70 eV and 0.52 states per eV per atom, with λ = 0.083 and λ_tr = 0.10. Those of the minority have a plasma energy of 1.43 eV and 0.13 states per eV per atom, with λ = 0.12 and λ_tr = 0.14. λ_tr counts each collision by how much it turns the current.", "By Ziman's formula, each spin's conductivity goes as its plasma energy squared over λ_tr. If only phonons scatter, and no collision flips a spin, the current's spin polarisation is then −50% in the mean over directions, and runs from −52% to +36% with the direction.", "By Drude's formula, the resistivity is scaled from the plasma energies on the Fermi surface's mesh to the converged ones. On half as many points along each axis of that mesh, it differs by up to 3%. For a spin that carries much of the current, the density of states on the mesh for the Fermi surface is 34% below the converged one, so λ is probably about as much too low. These numbers are from the run at 11, 34 and 179 Å. At q = (0, 0, 0.5), q = (0.5, 0, 0.5) and q = (0.5, 0.5, 0.5) in the reciprocal axes of the cell that is given, where a distortion would double the primitive cell, the phonons are merely interpolated, so an instability there could be missed."], "on_the_method": {"known_error": "It leaves out magnons and disorder of the spins, and in our tests it gave 0.24 to 0.79 times the measured resistivities of seven magnets that are ordered at 300 K, and Fe's current a polarisation of 21%, against 77% measured in a film (arXiv:2412.20531), but no crystal in those tests has f electrons among its bands. Those runs had passed the checks that this one failed."}}, "run_times": {"this_property": ["PBEsol single point, 2 runs (8 atoms, spin-polarised): 6 s (64 k-points) and 28 s (810 k-points) on 4 vCPUs (Intel Xeon).", "PBEsol relaxation (8 atoms, 294 k-points, spin-polarised, 7 steps): 26 s on 4 vCPUs (Intel Xeon).", "PBEsol DFPT electron–phonon coupling with its ground state and Boltzmann resistivity, 3 runs (8 atoms, 216 k-points, 8-point q-mesh, spin-polarised): from 11 min (4,096-point fine k- and q-mesh) to 2.7 h (32,768-point fine k- and q-mesh) on 60 vCPUs (Intel Xeon), summing to 3.6 h.", "Together these used 218 vCPU-hours."]}}